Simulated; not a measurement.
{"formula": "Cs2PdI2Br4", "space_group": "I4/mmm", "property": "effective masses", "method": {"name": "r²SCAN+rVV10 without spin–orbit coupling or phonons, as the bare bands' conductivity masses, averaged over each edge's carriers at 300 K", "program": "The DFT code and BoltzTraP2 26.3.1", "known_error": "In our tests against HSE06 with spin–orbit coupling, r²SCAN's mean masses were 8% off for the electrons of 12 semiconductors and 13% off for the holes of nine, which were mostly too light."}, "notes": ["A carrier's mass is the harmonic mean over directions.", "The distance to the next band is the least at one k-point, among the states within 0.1 eV of the edge.", "Spin–orbit coupling on its heavy atoms can change the masses markedly.", "Spin–orbit coupling splits a degenerate valence top, and can make the holes' density-of-states mass lighter.", "Coordinates of k are in the reciprocal axes of the conventional cell.", "The remaining notes are on the crystal's structure and ground state.", "With spin–orbit coupling a gap in r²SCAN+rVV10 is usually too narrow, so it needn't be nearer the real one than the gap without."], "caution": "The crystal's structure or ground state is in some doubt; see the notes after the results.", "values": {"electron_mass_mₑ": 0.19, "electron_masses_by_direction_mₑ": {"in the ab plane": 1.6, "along c": 0.07}, "electron_density_of_states_mass_mₑ": 0.51, "effective_density_of_conduction_states_at_300_K_per_cm3": 9e+18, "conduction_bottom_at": "zone-boundary point k = (0, 0, 1)", "distance_to_the_next_conduction_band_eV": 0.74, "hole_mass_mₑ": 1.1, "hole_masses_by_direction_mₑ": {"in the ab plane": 1.2, "along c": 1.1}, "hole_density_of_states_mass_mₑ": 4.2, "effective_density_of_valence_states_at_300_K_per_cm3": 2.2e+20, "valence_top_at": "Γ", "distance_to_the_next_valence_band_eV": 0.0}, "structure": {"cell": {"a": 8.414, "c": 8.887}, "sites": [["Cs", "4d", 0, 0.5, 0.25], ["Pd", "2a", 0, 0, 0], ["I", "4e", 0, 0, 0.3382], ["Br", "8h", 0.2066, 0.2066, 0]], "relaxed_in": "r²SCAN+rVV10", "starting_structure": "a calculated one from the Materials Project"}, "ground_state": {"method": "r²SCAN+rVV10", "program": "dft", "energy_above_hull_meV_per_atom": 0, "magnetic_order": "none"}, "notes_on_the_results": {"notes": ["Two bands meet at the valence top.", "The remaining notes are on the crystal's structure and ground state.", "The crystal's relaxation began in space group C2/m with 9 atoms in the primitive cell, and ended within 0.03 Å of the higher symmetry of space group I4/mmm.", "In our tests on compounds of Rh, Ir, Pd, Pt or Au with oxygen or a halogen, so narrow a gap in r²SCAN+rVV10 was typically 45 to 65% narrower than HSE06's, which may itself be too wide."]}, "run_times": {"this_property": ["r²SCAN+rVV10 single point with band energies, 6 runs (9 atoms, 72 k-points): from 11 s (bands at 55 k-points) to 33 s (bands at 320 k-points) on 16 vCPUs (AMD EPYC), summing to 2.0 min.", "r²SCAN+rVV10 single point with band energies (9 atoms, 72 k-points, bands at 1 k-point): 16 s on 4 vCPUs (AMD EPYC).", "BoltzTraP2, band interpolation and Boltzmann transport (9 atoms, 4 bands, 731 irreducible k-points): 32 s on 4 vCPUs (AMD EPYC).", "Together these used 36 vCPU-minutes."]}}